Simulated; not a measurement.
{"formula": "Nb2S", "space_group": "C2/m", "property": "Bader charges", "method": {"name": "r²SCAN, with Bader's analysis of the density", "program": "our DFT code", "known_error": "In our tests on over 100 crystals, our DFT code's and VASP's mean charges of an element differed by 0.01 e in the median, and by about 0.3 e at most, in perchlorates, where our DFT code's match a calculation with all the electrons."}, "notes": ["Sites are numbered by element in the order of the structure's list, and are given only where an element's atoms differ by 0.05 e or more.", "A Bader charge is not an oxidation state: in a salt it's usually smaller, and in an alloy it also counts how the atoms share the space.", "Our own script averages the atoms' charges, and gives any maximum of the density on a bond between two like atoms of a non-metal or metalloid to those atoms.", "Electrons between the atoms, as in an electride, count as an atom's unless the density has a maximum there."], "values": {"mean_charges_e": {"Nb": 0.6, "S": -1.2}, "charges_of_unlike_sites_e": {"Nb1": 0.42, "Nb2": 1.08, "Nb3": 0.32, "Nb4": 0.58, "S1": -1.23, "S2": -1.18}, "mean_basin_volumes_Å3": {"Nb": 15.9, "S": 21.2}}, "structure": {"cell": {"a": 13.764, "b": 3.367, "c": 9.159, "beta": 93.18}, "sites": [["Nb", "4i", 0.081, 0, 0.3892], ["Nb", "4i", 0.2113, 0, 0.1193], ["Nb", "4i", 0.2593, 0, 0.6232], ["Nb", "4i", 0.4111, 0, 0.3442], ["S", "4i", 0.1504, 0, 0.8568], ["S", "4i", 0.4224, 0, 0.8121]], "relaxed_in": "r²SCAN", "starting_structure": "a calculated one from the Alexandria database"}, "ground_state": {"method": "r²SCAN", "program": "our DFT code", "energy_above_hull_meV_per_atom": 16, "magnetic_order": "none"}, "run_times": {"this_property": ["Our DFT code, r²SCAN single point with Bader charges (12 atoms, 450 k-points): 17 s on 16 vCPUs (AMD EPYC)."]}}